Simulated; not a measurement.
{"formula": "RbGd2Ag3Te5", "space_group": "Cmcm", "property": "Bader charges", "method": {"name": "r²SCAN+rVV10, with Bader's analysis of the density", "program": "our DFT code", "known_error": "In our tests on over 100 crystals, our DFT code's and VASP's mean charges of an element differed by 0.01 e in the median, and by about 0.3 e at most, in perchlorates, where our DFT code's match a calculation with all the electrons."}, "notes": ["Sites are numbered by element in the order of the structure's list, and are given only where an element's atoms differ by 0.05 e or more.", "A Bader charge is not an oxidation state: in a salt it's usually smaller, and in an alloy it also counts how the atoms share the space.", "Our own script averages the atoms' charges, and gives any maximum of the density on a bond between two like atoms of a non-metal or metalloid to those atoms.", "The values leave out spin–orbit coupling.", "The remaining notes are on the crystal's structure and ground state.", "Without spin–orbit coupling, a narrow gap in r²SCAN+rVV10 of a compound of Sb, Te, Hg or Tl can be too wide as well as too narrow.", "With spin–orbit coupling a gap in r²SCAN+rVV10 is usually too narrow, so it needn't be nearer the real one than the gap without.", "r²SCAN+rVV10 can choose the wrong magnetic order, or give one to a crystal that really has none."], "caution": "The crystal's structure or ground state is in some doubt; see the notes after the results.", "values": {"mean_charges_e": {"Rb": 0.8, "Ag": 0.1, "Gd": 1.74, "Te": -0.92}, "charges_of_unlike_sites_e": {"Ag1": 0.05, "Ag2": 0.12, "Te1": -0.87, "Te2": -0.97, "Te3": -0.89}, "mean_basin_volumes_Å3": {"Rb": 28.4, "Ag": 22.7, "Gd": 18.7, "Te": 40.1}}, "structure": {"cell": {"a": 4.552, "b": 15.953, "c": 18.432}, "sites": [["Rb", "4c", 0, 0.0567, 0.25], ["Ag", "4c", 0, 0.3351, 0.25], ["Ag", "8f", 0, 0.4152, 0.528], ["Gd", "8f", 0, 0.1913, 0.5948], ["Te", "4c", 0, 0.7368, 0.25], ["Te", "8f", 0, 0.1734, 0.0728], ["Te", "8f", 0, 0.44, 0.1236]], "relaxed_in": "r²SCAN+rVV10", "starting_structure": "a measured one from the Crystallography Open Database"}, "ground_state": {"method": "r²SCAN+rVV10", "program": "our DFT code", "energy_above_hull_meV_per_atom": 0, "magnetic_order": "antiferromagnetic"}, "notes_on_the_results": {"notes": ["The remaining notes are on the crystal's structure and ground state.", "The ground state's band edges weren't searched for again with spin–orbit coupling, so its gap with that may be too wide."]}, "run_times": {"this_property": ["Our DFT code, r²SCAN+rVV10 single point with Bader charges (44 atoms, 48 k-points, spin-polarised): 10 min on 16 vCPUs (AMD EPYC)."]}}